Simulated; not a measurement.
{"formula": "GaBr2", "space_group": "Pnna", "property": "relaxed structure and formation energy", "method": {"name": "r²SCAN+rVV10", "program": "dft", "known_error": "On compounds with a large volume per atom in our tests, it missed measured formation enthalpies by 0.06 eV per atom and volumes by 1.7% on average. Its competing phases and elements may have used any of our builds. Put on one zero, their energies agreed within 0.13 meV per atom in nine of ten, but about one magnetic run in fifty ended in another state."}, "notes": ["A learned potential took the relaxation's first steps, and DFT finished it. No distortion of lower symmetry was looked for, except any that an order of spins or orbitals brings, so the crystal may be unstable against one.", "The hull is built from a list of measured and predicted phases of these elements, in the same method. Most of those were relaxed by a learned potential and then loosely by DFT, which in a few left the potential's cell as it was.", "A label such as Ga1 counts that element's sites, in the structure's order.", "The gap of a halide in r²SCAN+rVV10 is typically 25 to 35% too narrow, by our tests."], "structure": {"cell": {"a": 7.51, "b": 9.819, "c": 9.962}, "sites": [["Ga", "4c", 0.25, 0, 0.1808], ["Ga", "4d", 0.6422, 0.25, 0.25], ["Br", "8e", 0.0013, 0.0458, 0.3153], ["Br", "8e", 0.1635, 0.6859, 0.4512]], "relaxed_in": "r²SCAN+rVV10", "before_relaxation": {"source": "a calculated one from the Materials Project", "space_group": "Pnna", "cell": {"a": 7.615, "b": 10.05, "c": 10.222}, "sites": [["Ga", "4c", 0.25, 0, 0.1816], ["Ga", "4d", 0.6289, 0.25, 0.25], ["Br", "8e", 0.0032, 0.0422, 0.3122], ["Br", "8e", 0.1677, 0.6838, 0.4465]]}}, "values": {"formation_energy_eV_per_atom": -0.817, "energy_above_hull_meV_per_atom": 21, "cohesive_energy_eV_per_atom": 2.82, "band_gap_eV": 3.12, "gap_is_direct": false, "least_direct_gap_eV": 3.13, "density_g_per_cm3": 4.15, "volume_Å3_per_atom": 30.61, "magnetic_order": "none", "dimensions_of_bonding": 3, "is_polar": false, "nearest_neighbours_Å": {"Ga–Br": 2.34}, "neighbours": {"Ga1": "4 Br at 2.34 Å [GaBr₄ tetrahedron, angles 104 to 113°]", "Ga2": "8 Br at 3.11 to 3.42 Å [GaBr₈ triangular dodecahedron]", "Br1": "3 Ga (1 at 2.34, 1 at 3.17 and 1 at 3.42 Å)", "Br2": "3 Ga (1 at 2.34, 1 at 3.11 and 1 at 3.37 Å)"}, "shortest_distances_of_other_pairs_Å": {"Ga–Ga": 3.9}, "lowest_mixture_of_other_formulas": [{"formula": "Ga3Br7", "space_group": "Pna2_1", "share_of_atoms": 0.952, "formation_energy_eV_per_atom": -0.853, "structure_is_by_analogy": true}, {"formula": "Ga", "share_of_atoms": 0.048}], "energy_above_that_mixture_meV_per_atom": -5}, "measured": ["Measured on Ga2Br4 (phase not stated): density 3.471 g/cm³."], "notes_on_the_results": {"notes": ["Through its 4 Br, Ga1 shares edges with 2 Ga, and corners with 4 Ga (Ga–Br–Ga 121 to 129°). Through its 8 Br, Ga2 shares edges with 4 Ga, and corners with 8 Ga.", "The formation energy is relative to α-Ga and solid Br₂.", "The crystal lies 21 meV per atom above another structure of this formula, one from Alexandria in space group C2/m. That structure has a formation energy of −0.838 eV per atom and 31.5 Å³ per atom, and is listed with 6 atoms in its primitive cell. On its own mesh of k-points, that structure's gap is 2.8 eV in r²SCAN+rVV10.", "No moments survive from a start with parallel spins.", "The band gap is indirect, from a point near k = (0, 0.33, 0) to Γ. At their nearest, the two edges' k-points lie 0.21 Å⁻¹ apart. The least direct gap lies at Γ. Here k is in the reciprocal axes of the conventional cell."]}, "run_times": {"relaxation_and_ground_state": ["r²SCAN+rVV10 single point (24 atoms, 3×3×3 k-mesh, spin-polarised): 12 s on 16 vCPUs (AMD EPYC).", "r²SCAN+rVV10 relaxation, 2 runs (24 atoms): 14 s (54 k-points, 2 steps) and 22 s (3×3×3 k-mesh, 8 steps) on 16 vCPUs (AMD EPYC).", "r²SCAN+rVV10 single point with band energies, 2 runs (24 atoms, 3×3×3 k-mesh): 9 s (bands at 11 k-points) and 18 s (bands at 48 k-points) on 16 vCPUs (AMD EPYC).", "Together these used 20 vCPU-minutes."]}}